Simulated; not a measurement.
{"formula": "SrMgAg4Zn2", "space_group": "R-3m", "property": "plasma frequency and Fermi velocity", "method": {"name": "r²SCAN", "program": "The DFT code and BoltzTraP2 26.3.1", "known_error": "In our tests on 28 metals, its plasma frequencies missed the measured ones by 13% in the median and were mostly too high, most of all in the magnets Fe and FeSn, at 1.7 and 2.6 times the measured."}, "notes": ["BoltzTraP2 interpolated the bands from 1008 irreducible k-points. The sums over the Fermi surface are at 300 K, without spin–orbit coupling. The plasma frequency is Drude's, unscreened. All electrons are taken to have one mean free path λ, which isn't calculated. Correlations that make electrons heavier are left out."], "values": {"plasma_frequency_eV": 6.49, "rms_fermi_velocity_1e5_m_per_s": 9.37, "resistivity_times_mean_free_path_1e-16_ohm_m2": 11.6, "lowest_plasma_frequency_eV": 4.8, "highest_plasma_frequency_eV": 7.18, "resistivity_times_mean_free_path_along_best_axis_1e-16_ohm_m2": 9.69, "resistivity_times_mean_free_path_along_worst_axis_1e-16_ohm_m2": 19.1}, "structure": {"cell": {"a": 4.528, "c": 27.503}, "sites": [["Sr", "3a", 0, 0, 0], ["Mg", "3b", 0, 0, 0.5], ["Ag", "6c", 0, 0, 0.1272], ["Ag", "6c", 0, 0, 0.405], ["Zn", "6c", 0, 0, 0.2365]], "relaxed_in": "r²SCAN", "starting_structure": "a calculated one from the Alexandria database"}, "ground_state": {"method": "r²SCAN", "program": "dft", "energy_above_hull_meV_per_atom": 97, "magnetic_order": "none"}, "notes_on_the_results": {"notes": ["The plasma frequency is 7.18 eV in the ab plane and 4.80 along c, with a root mean square of 6.49. On their own k-mesh, these sums have 0.37 states per eV and atom at the Fermi level.", "The resistivity times λ is 9.69 × 10⁻¹⁶ Ω m² in the ab plane and 19.1 along c, with a harmonic mean of 11.6."]}, "run_times": {"this_property": ["r²SCAN single point with band energies (8 atoms, 338 k-points, bands at 50 k-points): 11 s on 4 vCPUs (AMD EPYC).", "r²SCAN single point with band energies, 6 runs (8 atoms, 338 k-points): from 10 s (bands at 144 k-points) to 18 s (bands at 1,008 k-points) on 16 vCPUs, summing to 79 s.", "BoltzTraP2, band interpolation and Boltzmann transport, 4 runs (8 atoms, 6 bands): from 10 s (50 irreducible k-points) to 16 s (1,008 irreducible k-points) on 4 vCPUs (AMD EPYC), summing to 48 s.", "Together these used 25 vCPU-minutes."]}}